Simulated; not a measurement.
{"formula": "YScIn", "space_group": "I4mm", "property": "plasma frequency and Fermi velocity", "method": {"name": "r²SCAN", "program": "The DFT code and BoltzTraP2 26.3.1", "known_error": "In our tests on 28 metals, its plasma frequencies missed the measured ones by 13% in the median and were mostly too high, most of all in the magnets Fe and FeSn, at 1.7 and 2.6 times the measured."}, "notes": ["BoltzTraP2 interpolated the bands from 330 irreducible k-points. The sums over the Fermi surface are at 300 K, without spin–orbit coupling. The plasma frequency is Drude's, unscreened. All electrons are taken to have one mean free path λ, which isn't calculated. Correlations that make electrons heavier are left out.", "These are the figures of the magnetic order that is given, and can change much with that order.", "The remaining notes are on the crystal's structure and ground state.", "r²SCAN can give a metal moments that are too large, or that the real one lacks, and can choose the wrong order."], "caution": "The crystal's structure or ground state is in some doubt; see the notes after the results.", "structure": {"cell": {"a": 3.645, "c": 11.801}, "sites": [["Y", "2a", 0, 0, 0], ["Sc", "2a", 0, 0, 0.3104], ["In", "2a", 0, 0, 0.6718]], "relaxed_in": "r²SCAN", "starting_structure": "a calculated one from the Alexandria database"}, "values": {"plasma_frequency_eV": 3.01, "rms_fermi_velocity_1e5_m_per_s": 4.25, "resistivity_times_mean_free_path_1e-16_ohm_m2": 24.7, "lowest_plasma_frequency_eV": 0.96, "highest_plasma_frequency_eV": 3.62, "resistivity_times_mean_free_path_along_best_axis_1e-16_ohm_m2": 17.2, "resistivity_times_mean_free_path_along_worst_axis_1e-16_ohm_m2": 187}, "ground_state": {"method": "r²SCAN", "program": "dft", "energy_above_hull_meV_per_atom": 99, "magnetic_order": "antiferromagnetic"}, "notes_on_the_results": {"notes": ["The plasma frequency is 3.62 eV in the ab plane and 0.96 along c, with a root mean square of 3.01. On their own k-mesh, these sums have 0.50 states per eV and atom at the Fermi level.", "The resistivity times λ is 17.2 × 10⁻¹⁶ Ω m² in the ab plane and 187 along c, with a harmonic mean of 24.7.", "The remaining notes are on the crystal's structure and ground state.", "The crystal's relaxation moved far from the starting structure.", "Another structure of this formula, one from Alexandria in space group P6_3/mmc, lies 81 meV per atom below the crystal."]}, "run_times": {"this_property": ["r²SCAN single point with band energies, 5 runs (6 atoms, 1,350 k-points, spin-polarised): from 14 s (bands at 60 k-points) to 43 s (bands at 320 k-points) on 16 vCPUs (Intel Xeon), summing to 2.5 min.", "BoltzTraP2, band interpolation and Boltzmann transport, 3 runs (6 atoms, 10 bands): from 5 s (140 irreducible k-points) to 6 s (60 irreducible k-points) on 4 vCPUs (AMD EPYC), summing to 16 s.", "Together these used 41 vCPU-minutes."]}}